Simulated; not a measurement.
{"formula": "Sc3AuC", "space_group": "Pm-3m", "property": "orbital make-up of the electronic states", "method": {"name": "r²SCAN, with Löwdin's projections of the states", "program": "our DFT code", "known_error": "In our tests on 61 crystals, our DFT code and VASP agreed within 0.05 eV on a centre and 1 point on a share nine times in ten, but another choice of orbitals often changes a share by 10 to 60% of itself, and typically moves a centre by 0.1 eV, or by 0.3 for an early metal's d and 0.7 for a metal's p."}, "notes": ["Our DFT code projects the states on free atoms' orbitals, made orthogonal by Löwdin's method, and our own script averages over energy, so counts and shares are approximate.", "A shell's centre is the mean energy of the middle 80% of its filled states, over all its element's atoms, and its marks are the means around their 10% and 90% points. Its count includes its share of the bonds, so a formally empty shell has one too.", "Energies are from the Fermi level, and states are counted down to −12 eV, or −17 for Sc 3d and C 2p. A shell may have gaps between its marks, so its centre is a mean and needn't be a level. Weight in a distant band can pull a mark far out, and the centre too.", "Densities of states are of both spins, and are converged to about 5%, except beside narrow peaks and in dips. Those at the Fermi level are averaged over about 0.1 eV, so beside a steep edge they take in its tail.", "The rest of the states lies in shells that aren't named, such as most elements' outer s, or in no orbital, as between the atoms. Most metals' empty p shells aren't projected on, so their neighbours' counts and shares take in part of that weight.", "The d shell of Sc is wide enough to take in part of the neighbours' states, so its weight in the filled states and at the Fermi level can be too high.", "These states are calculated without spin–orbit coupling, which would split Au 5d."], "caution": "The crystal's structure or ground state is in some doubt; see the notes after the results.", "values": {"filled_shells": {"Sc 3d": {"electrons_per_atom": 1.8, "centre_eV": -1.97, "lower_mark_eV": null, "upper_mark_eV": -0.2}, "Au 5d": {"electrons_per_atom": 9.6, "centre_eV": -4.5, "lower_mark_eV": -4.8, "upper_mark_eV": -4.0}, "C 2p": {"electrons_per_atom": 3.6, "centre_eV": -2.4, "lower_mark_eV": -3.9, "upper_mark_eV": -1.3}}, "states_at_the_fermi_level_per_eV_per_atom": 0.55, "mean_states_per_eV_per_atom_in_ranges_from_the_fermi_level": {"−1.5 to 0 eV": 0.61, "−0.3 to 0 eV": 1.0, "0 to 0.3 eV": 0.48, "0 to 1.5 eV": 0.55}, "shares_at_the_fermi_level_percent": {"Sc 3d": 67, "Au 5d": 3, "C 2p": 2, "the rest": 27}, "states_at_the_fermi_level_per_eV_per_atom_of_its_element": {"Sc 3d": 0.62, "Au 5d": 0.086, "C 2p": 0.062}}, "structure": {"cell": {"a": 4.472}, "sites": [["Sc", "3c", 0, 0.5, 0.5], ["Au", "1a", 0, 0, 0], ["C", "1b", 0.5, 0.5, 0.5]], "relaxed_in": "r²SCAN", "starting_structure": "a calculated one from the Open Quantum Materials Database"}, "ground_state": {"method": "r²SCAN", "program": "our DFT code", "energy_above_hull_meV_per_atom": 39, "magnetic_order": "ferromagnetic"}, "notes_on_the_results": {"notes": ["Part of Sc 3d lies far down, among the s bands, which pull its lower mark down to −6.0 eV, so that isn't given as a value.", "Within 1.5 eV of the Fermi level the density of states, per eV and atom and averaged over about 0.1 eV, is highest (1.18) at −0.25 eV. It stays above half of that from −0.38 to −0.03 eV. Within 1.5 eV of the Fermi level it is lowest (0.29) at +0.75 eV.", "The remaining notes are on the crystal's structure and ground state.", "The crystal lies 39 meV per atom above another structure of this formula, one from OQMD in space group Pnma.", "DFT often gives a metal weak moments that the real one lacks, so this one's may not be real."]}, "run_times": {"this_property": ["Our DFT code, r²SCAN single point with density of states (5 atoms, 8×8×8 k-mesh, 15×15×15 k-mesh for the density of states, spin-polarised): 50 s on 4 vCPUs (Intel Xeon)."]}}